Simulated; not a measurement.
{"step": "Ta(Cp)* → Ta* + (Cp)*", "covered_by": "Si*, 24 in the cell, or 15.7 a nm²", "abbreviations": {"Cp": "cyclopentadienyl, C5H5"}, "face": "TaSi₂(10-12)", "about": "Part of a network of reactions for the thermal atomic layer deposition of TaSi2 on itself. The slab was cut from the crystal at rev-vdW-DF2's lattice (a = 4.800, c = 6.586 Å), and is 7.6 Å thick, with its lowest 52% of atoms held and Si outermost. In rev-vdW-DF2 it had the lowest surface energy of 24 endings of 6 low-index faces that aren't polar, each in its smallest cell, at chemical potentials midway between those of the film's equilibria with its two neighbouring solids. In rev-vdW-DF2's tests of this slab with Cl, CO and an adatom, a finer k-mesh than the energies' moved an energy of adsorption by up to 0.009 eV (0.6%), a wider cell (where the site was the same) by 0.01 eV (0.7%), and more held layers by 0.06 eV (3.8%), where the percentages are of those energies' mean size.", "method": "Plane-wave PAW DFT in our DFT code. rev-vdW-DF2 made the structures and vibrations, from starts that learned potentials proposed, and r²SCAN+rVV10, optB88-vdW and RPBE are single points on those structures. optB88-vdW is close kin to rev-vdW-DF2, so their agreement shows little. RPBE has no dispersion, so it binds large fragments too weakly, to the slab and to each other. A star marks what is adsorbed. Energies are electronic, with no zero-point energy unless they say so. PET-MAD ran with D3 dispersion. The slab is Ta27Si60, with its lowest 45 atoms held, in a cell of 1.53 nm² by 27.5 Å, with a dipole correction. Its k-mesh is 2×2 shifted for structures and 3×3 shifted for energies, which are extrapolated from a Gaussian smearing of 0.2 eV. Each energy had a search for lower electronic states. rev-vdW-DF2's also tested for a magnet, and the other methods have spin only where it found one. In a bond or a structure the slab's atoms are marked (s) and the layer's (l), and z is from the slab's highest atom under the layer alone. Atoms count as bonded within 1.22 times the sum of their covalent radii plus 0.1 Å, and hollows of different stacking aren't told apart. Wavenumbers are with the slab held still, so by the reduced mass the stretch of a bond to one of its atoms is too low, by up to about half where that atom is much the lighter. The layer is held still too, so the stretch of a heavy atom's bond to one of its light atoms can be several times too low. The layer serves as the surface. Its atoms stay near their places in the lowest arrangement found in which all touch the slab, and none of the slab's moves by over about 1.8 Å. Each energy is taken against that layer alone. Whatever the equation names is added to the whole layer. Whether such a layer would form, or last at a process's temperature, isn't tested here. Each reactant and product is at its lowest found, in a cell of its own with the whole layer.", "the_layer_alone_in_rev-vdW-DF2": {"copies_by_their_bonds": {"Si to 1 Si": 7, "Si to 1 Si and 1 Ta": 4, "Si to 2 Si and 1 Ta": 4, "Si to 3 Si and 1 Ta": 3, "no bond to the slab": 2, "Si to 1 Si and 2 Ta": 2, "Si to 3 Si and 2 Ta": 1, "Si to 2 Si and 2 Ta": 1}, "contacts_of_bonding_length_between_copies": {"Si–Si": 36}, "it_rebuilds_the_face": "It moves atoms of the slab by up to about 1.6 Å."}, "search": "The learned potential PET-MAD began 64 scans, and refined the lowest. DFT tried 2 of its lowest paths, and a lower one may exist. Moves between sites are taken to be faster than the step.", "known_errors": ["Against 15 barriers of small molecules on Ru, Rh, Ir and NiAl, derived from measurements (three are those of functionals that match molecular beams, one of them RPBE), the mean absolute error was 0.41 eV (46% of the mean size) in rev-vdW-DF2, 0.50 (55%) in r²SCAN+rVV10, 0.35 (39%) in optB88-vdW and 0.16 (18%) in RPBE. On average rev-vdW-DF2 put the 7 from the gas 0.56 eV (77%) too low, the 5 splittings on the surface 0.29 eV (31%) too low and the 3 recombinations 0.28 eV (22%) too high. In rev-vdW-DF2, 29 differences between them of over 0.2 eV (0.87 on average) were 58% off, and 86% had the right sign. So rev-vdW-DF2 missed our pass mark (0.2 eV and 25%, with differences under 50% off and 85% right in sign). RPBE met it. Trends between faces are barely tested. No measured case had a halogen, a precursor or a large ligand, or was on Mo or a silicide.", "In all 26 whole reactions that were checked against tabulated enthalpies (of metal halides, carbonyls and RuO₄), all four methods put the way from the gaseous precursor to the film too far uphill, by a mean 1.6 to 1.9 eV a molecule (47% to 57% of the mean size). Their spread doesn't show this error, and how it's shared among the steps is unknown.", "That check is of clean faces. Among spectators only two values were checked, water's binding among O on Ru and CO's barrier to burning among O on Rh (with 0.44 of a layer, against the measured 0.5), and the mean absolute error was 0.18 eV (20% of the mean size) in rev-vdW-DF2, 0.33 (37%) in r²SCAN+rVV10, 0.18 (21%) in optB88-vdW and 0.27 (30%) in RPBE. These are too few for a pass.", "A lower arrangement may exist. A fragment that is no step's reactant has seldom had such a start.", "Of 161 random states and tops on covered faces, a search twice as long from another seed found one lower by over 0.1 eV for 29 (18%), by 1.12 eV at most, and only a higher one for 25. It found one for 1 of the 2 that had none.", "In 14 random cases with no spin in the narrower cells, VASP's r²SCAN+rVV10 gave the saddles' heights over their two ends within 0.008 eV of this program's on average (1.0% of their mean size), and 0.04 eV at worst."], "outcome": "The top is a saddle that was converged on DFT's forces, with a negative curvature along its mode. DFT relaxations from its two sides gave the structures before and after it. Those could stop at 0.05 eV/Å, so either may be a shelf and no true minimum.", "top_above_the_reactants_eV": {"covered": {"rev-vdW-DF2": 3.5, "r²SCAN+rVV10": 3.63, "optB88-vdW": 3.15, "RPBE": 3.55, "range": "0.48 eV, 14% of their mean size (0.48 eV without RPBE)"}, "clean": {"rev-vdW-DF2": 2.32, "r²SCAN+rVV10": 2.45, "optB88-vdW": 2.25, "RPBE": 2.43}}, "top_above_the_products_eV": {"covered": {"rev-vdW-DF2": 2.31, "r²SCAN+rVV10": 2.47, "optB88-vdW": 2.4, "RPBE": 1.97, "range": "0.50 eV, 22% of their mean size (0.16 eV without RPBE)"}, "clean": {"rev-vdW-DF2": -0.19, "r²SCAN+rVV10": -0.18, "optB88-vdW": -0.25, "RPBE": -0.24}}, "reaction_energy_eV": {"covered": {"rev-vdW-DF2": 1.19, "r²SCAN+rVV10": 1.15, "optB88-vdW": 0.74, "RPBE": 1.58, "range": "0.84 eV, 72% of their mean size (0.45 eV without RPBE)", "signs": "agree"}, "clean": {"rev-vdW-DF2": 2.52, "r²SCAN+rVV10": 2.64, "optB88-vdW": 2.5, "RPBE": 2.67}}, "rise_of_the_top_from_the_clean_face_eV": {"rev-vdW-DF2": 1.0, "r²SCAN+rVV10": 1.06, "optB88-vdW": 0.91, "RPBE": 1.12, "range": "0.21 eV, 21% of their mean size (0.15 eV without RPBE)", "signs": "agree"}, "rates": {"about": "By transition-state theory, at kT/h over the highest in free energy of the top and the two sides, with no tunnelling, diffusion or count of equivalent paths. Where two fragments meet, a constant is per site, and is to be multiplied by both coverages. The adsorbate's atoms vibrate harmonically on a rigid slab, with imaginary modes and those under 50 cm⁻¹ raised to that, which understates the entropy of what is loosely bound. They leave out the layer's own vibrations and the entropy of its arrangements.", "°C": [200, 300, 400], "forward": {"rev-vdW-DF2_zero_point_change_to_the_top_eV": -0.1, "rev-vdW-DF2_prefactor_over_the_top_at_300_°C_per_s": "1.0e+13", "log10_rate_constant_per_s": {"rev-vdW-DF2": [-23.3, -16.9, -12.4], "r²SCAN+rVV10": [-24.6, -18.0, -13.3], "optB88-vdW": [-19.5, -13.8, -9.7], "RPBE": [-23.8, -17.3, -12.7], "range": [5.1, 4.2, 3.6], "range_without_RPBE": [5.1, 4.2, 3.6]}}, "backward": {"rev-vdW-DF2_zero_point_change_to_the_top_eV": -0.08, "rev-vdW-DF2_prefactor_over_the_top_at_300_°C_per_s": "2.1e+14", "log10_rate_constant_per_s": {"rev-vdW-DF2": [-9.6, -5.3, -2.3], "r²SCAN+rVV10": [-11.3, -6.7, -3.5], "optB88-vdW": [-10.6, -6.1, -3.0], "RPBE": [-6.0, -2.3, 0.2], "range": [5.3, 4.4, 3.7], "range_without_RPBE": [1.7, 1.4, 1.2]}}}, "in_rev-vdW-DF2": {"apart": {"Ta(Cp)*": "Ta to 6 Si", "Ta*": "Ta to 7 Si and 1 Ta", "(Cp)*": "C to 1 Si (×3)"}, "along_the_path": {"before": {"eV_against_the_top_on_the_structures_mesh": -2.96, "parting_Ta1–C2_Å": 2.4, "bonded": "Ta to 5 Si"}, "top": {"eV_against_the_top_on_the_structures_mesh": 0.0, "parting_Ta1–C2_Å": 2.55, "bonded": "Ta to 5 Si"}, "after": {"eV_against_the_top_on_the_structures_mesh": -1.03, "parting_Ta1–C2_Å": 4.26, "bonded": "Ta to 6 Si; C to 1 Si"}}, "at_the_top": {"bonds_to_the_slab_Å": {"Ta1–Si(l)": [2.42, 2.47, 2.55, 2.66, 2.7]}, "own_bonds_Å": {"Ta1–C2": 2.55, "C2–C4": 1.46, "C4–C6": 1.37, "C6–C8": 1.46, "C2–C10": 1.43, "C8–C10": 1.42}, "bader_charge_e": 0.45, "bader_charges_e": {"Ta1": 0.87, "C2": -0.23, "C4": -0.05, "C6": -0.06, "C8": -0.18, "C10": -0.04}, "work_function_eV": {"the_layer_alone": 4.69, "with_it": 4.22}, "wavenumbers_cm-1": "148i 69 95 105 130 138 152 162 183 567 577 611 685 729 784 808 850 865 946 975 1018 1042 1089 1214 1297 1310 1370 1455 2897 3068 3112 3129 3132", "structure_Å": "Ta1 0.00 0.00 2.58; C2 -1.69 -0.60 4.40; H3 -0.73 -0.35 4.90; C4 -2.85 0.29 4.45; H5 -2.81 1.37 4.48; C6 -4.00 -0.47 4.47; H7 -5.02 -0.10 4.47; C8 -3.62 -1.88 4.46; H9 -4.21 -2.66 4.95; C10 -2.20 -1.93 4.46; H11 -1.59 -2.82 4.58; Si(l) -1.52 -0.87 0.90; Si(l) -1.78 1.82 1.81; Si(l) 0.34 -2.41 2.17; Si(l) 0.83 0.28 0.18; Si(l) 2.61 0.00 1.86"}}, "notes": ["On the clean face, the reactants are still whole on both sides of the saddle, so it only changes how they're bound. ", "Where a top lies below the reactants or the products, the barrier is only the rise to the higher of those."], "doubts": ["Some of these results are doubtful; see the notes after them."], "notes_on_the_results": {"doubts": ["Ta(Cp)* moves an atom of the slab or the layer by 1.5 Å, so it doesn't simply lie on the face as that was cut.", "Ta* moves an atom of the slab or the layer by 1.49 Å, so it doesn't simply lie on the face as that was cut.", "In rev-vdW-DF2 1 of 4 starts of Ta* didn't stay as they were. The lowest of those moved an atom of the surface by 1.8 Å, 0.09 eV above the given state.", "(Cp)* moves distant atoms of the slab or the layer by up to 0.48 Å, so its energy may include a change of the face itself.", "In rev-vdW-DF2 1 of 3 starts of (Cp)* didn't stay as they were. The lowest of those moved an atom of the surface by 1.7 Å, 0.37 eV above the given state.", "The layer itself may not last. In rev-vdW-DF2 a structure of it in which a copy rose out of contact with the slab lay 0.34 eV lower, and was set aside."]}, "run_times": ["a search for a fragment's layers with the learned potential PET-MAD (120 atoms): 3,167 s on 16 vCPUs (AMD EPYC).", "anneals by molecular dynamics, and relaxations with a learned potential, and not DFT (111 atoms): 125 s on one shared H100.", "relaxations with a learned potential, and not DFT (111 atoms): 2 s on one shared H100.", "rev-vdW-DF2 relaxation of a slab in our DFT code, 5 runs (111 atoms): 98 to 220 s each on 16 vCPUs (AMD EPYC, Intel Xeon).", "rev-vdW-DF2 single point on a slab in our DFT code, with a search for lower electronic states, 4 runs (111 to 122 atoms): 49 to 649 s each on 16 vCPUs (AMD EPYC, Intel Xeon).", "a search for a fragment's poses with the learned potential PET-MAD (122 atoms): 902 s on 16 vCPUs (AMD EPYC).", "a search for a step's saddles with the learned potential PET-MAD (122 atoms): 5,511 s on 16 vCPUs (AMD EPYC).", "rev-vdW-DF2 search for a saddle and its ends in our DFT code, with the learned potential PET-MAD choosing the steps, 2 runs (122 atoms): 1,557 to 2,865 s each on 16 vCPUs (AMD EPYC, Intel Xeon).", "r²SCAN+rVV10 single point on a slab in our DFT code, with a search for lower electronic states, 2 runs (111 to 122 atoms): 259 to 284 s each on 16 vCPUs (AMD EPYC, Intel Xeon).", "optB88-vdW single point on a slab in our DFT code, with a search for lower electronic states, 2 runs (111 to 122 atoms): 91 to 129 s each on 16 vCPUs (AMD EPYC, Intel Xeon).", "RPBE single point on a slab in our DFT code, with a search for lower electronic states, 2 runs (111 to 122 atoms): 77 to 122 s each on 16 vCPUs (AMD EPYC).", "rev-vdW-DF2 relaxation of a held top in our DFT code, with the learned potential PET-MAD choosing the steps (122 atoms): 319 s on 16 vCPUs (AMD EPYC).", "rev-vdW-DF2 force constants of an adsorbate by finite differences in our DFT code, 2 runs (122 atoms): 937 to 2,313 s each on 16 vCPUs (AMD EPYC, Intel Xeon)."]}